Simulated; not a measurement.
{"formula": "YNb2Ni9", "space_group": "R-3m", "property": "magnetic ground state among collinear orders", "method": {"name": "r²SCAN", "program": "dft", "known_error": "On metals of V to Ni other than oxides and halides in our tests, it told rightly whether a magnet has a net moment or is an antiferromagnet in 82 of 96, made strong magnets' net moments 14% too large on average, and gave moments to 13 of 22 that have no magnetic order. Its competing phases and elements may have used any of our builds. Put on one zero, their energies agreed within 0.13 meV per atom in nine of ten, but about one magnetic run in fifty ended in another state."}, "notes": ["The moments are spins alone, and a site's is that within a sphere whose radius is about 0.4 of its atom's shortest bond.", "A label such as Ni1 counts that element's sites, in the structure's order.", "Moments that are too large can reverse the polarisation's sign, as they do in iron.", "In our tests r²SCAN made most magnetic metals' net moments too large, a few by over half. A weak moment can be several times too large, and even a large one may not be real."], "caution": "Some of these results are doubtful; see the notes after them.", "values": {"magnetic_order": "ferromagnetic", "kind_of_order_is_decided_in_this_method": false, "net_moment_μB_per_formula_unit": 2.5, "magnetisation_T": 0.19, "site_moments_μB": {"Y": -0.04, "Nb": 0.29, "Ni1": 0.32, "Ni2": 0.13, "Ni3": 0.25}, "spin_polarisation_at_fermi_level_percent": -14, "list_of_orders": [{"order": "spins opposed in 1/3 of the Ni3–Ni3 pairs at 4.03 Å", "energy_meV_per_magnetic_atom": -0.2}, {"order": "parallel spins", "energy_meV_per_magnetic_atom": 0}, {"order": "no moments", "energy_meV_per_magnetic_atom": 3.9}]}, "structure": {"cell": {"a": 4.779, "c": 23.432}, "sites": [["Y", "3a", 0, 0, 0], ["Nb", "6c", 0, 0, 0.1425], ["Ni", "3b", 0, 0, 0.5], ["Ni", "6c", 0, 0, 0.3336], ["Ni", "18h", 0.1645, 0.8355, 0.2474]], "relaxed_in": "r²SCAN", "starting_structure": "a calculated one from the Alexandria database"}, "ground_state": {"method": "r²SCAN", "program": "dft", "energy_above_hull_meV_per_atom": 67}, "notes_on_the_results": {"notes": ["By their coarse meshes of k-points, the list's energies can be several meV off.", "The polarisation is averaged over about 0.1 eV, and is negative since it favours the minority spin.", "The magnetic order is undecided, since the lowest states are too close to rank with confidence. One of them has opposed spins and no net moment, and the values are for another. DFT often gives a metal weak moments that the real one lacks, so this one's may not be real.", "No state is clearly lower than this one, of those found from nine collinear starts. The list's distances and energies, per magnetic atom, are from rougher runs with fewer k-points, on the structure relaxed from parallel spins. With the full k-points, and relaxed only where that promised a gain, the best other state lies 0.2 meV per magnetic atom lower. That is so slight that parallel spins are shown by convention. The atoms that count as magnetic here are all of the Nb and 7/9 of the Ni."]}}